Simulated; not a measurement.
{"formula": "AgTi(SO4)2", "space_group": "C2/m", "property": "altermagnetism and spin splitting", "method": {"name": "r²SCAN+U (U = 1.4 eV on Ti)", "program": "dft", "known_error": "Its classing of a given order agreed with a second analysis for all 137 antiferromagnets in our tests, so it is as sure as the calculated order and structure."}, "notes": ["These values belong to the calculated collinear order, which may well not be the real one, and another order would have others.", "In the calculated order, spins are opposed in half of the Ti–Ti pairs at 4.89 Å and in all at 5.30 Å. The real crystal's pattern can be another.", "The remaining notes are on the crystal's structure and ground state.", "r²SCAN+U can choose the wrong magnetic order, or give one to a crystal that really has none.", "A U can give moments to a compound with one d electron that really has none, as it does the metal SrVO₃, and VO₂, whose ions really pair."], "structure": {"cell": {"a": 8.233, "b": 5.297, "c": 7.236, "beta": 90.23}, "sites": [["Ag", "2a", 0, 0, 0], ["Ti", "2c", 0, 0, 0.5], ["S", "4i", 0.3528, 0, 0.2815], ["O", "4i", 0.2378, 0, 0.4388], ["O", "4i", 0.2749, 0, 0.1025], ["O", "8j", 0.0413, 0.2718, 0.6989]], "relaxed_in": "r²SCAN+U (U = 1.4 eV on Ti)", "starting_structure": "a calculated one from the Alexandria database"}, "values": {"is_altermagnet": false, "largest_spin_moment_within_a_sphere_μB": 0.73}, "ground_state": {"method": "r²SCAN+U", "program": "dft", "energy_above_hull_meV_per_atom": 16, "magnetic_order": "antiferromagnetic"}, "notes_on_the_results": {"notes": ["It isn't an altermagnet, since a translation takes one spin's atoms to the other's, which makes the two spins' bands the same at every k-point. None of the orders that were searched is one."]}}